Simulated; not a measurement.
{"formula": "TiV4W3", "space_group": "P4/mmm", "property": "optical response and colour of a metal", "method": {"name": "r²SCAN", "program": "dft", "known_error": "In our tests on 21 metals, its reflectance near 633 nm missed the measured one by 4 percentage points in the median, but by 19 to 28 in copper, TiN and AuAl₂, and in an earlier test by 38 in VN."}, "notes": ["The spectrum is that of independent particles, without local fields or spin–orbit coupling. The free electrons' damping isn't calculated, but taken as 0.1 eV. The transitions between bands are smeared by 0.1 eV, and their lifetimes, which would smooth peaks and dips, are left out.", "A reflectance is a flat surface's at normal incidence, and the colour is that of its mirror reflection in daylight. They and ε are means over polarisations. The film is free-standing and has that mean ε, and the sunlight is AM1.5G. The sphere is far smaller than the wavelength, and a value for a range is a mean over photon energy. The dip is the lowest clear local minimum from 390 to 750 nm, and its place is only rough.", "These are the figures of the magnetic order that is given, and can change much with that order. The plasma energy and colour can be far off if the moments are false.", "The lowest plasmon is taken as the first energy at which ε₁ rises through zero with an ε₂ under 2, or under 5 if that zero is sharp. The strongest peak of energy loss can lie far higher. Over 8 eV ε₁ often grazes zero, so the plasmon can be many eV wide, and another zero could have counted. Its energy hasn't been tested against measurement."], "caution": "The crystal's structure or ground state is in some doubt; see the notes after the results.", "values": {"unscreened_plasma_energy_of_free_electrons_eV": 6.37, "polarisation_of_plasmon_and_onset": "none, as they are those of the mean ε", "lowest_plasmon_eV": 11.51, "interband_onset_eV": null, "reflectance_percent": {"450 nm": 54, "550 nm": 53, "633 nm": 55, "650 nm": 55}, "permittivity_at_633_nm": {"ε1": 1.1, "ε2": 23}, "dip_in_reflectance": {"wavelength_nm": 400, "reflectance_percent": 52}, "interband_ε2": {"0.5 eV": 54, "0.75 eV": 50, "1 eV": 37, "1.25 eV": 25, "1.5 eV": 21, "2 eV": 23, "3 eV": 20, "5 eV": 19}, "colour_CIELAB": {"L*": 78, "a*": 1, "b*": 0, "C*": 1}, "sunlight_absorbed_by_an_opaque_piece_percent": 37, "daylight_through_a_10_nm_film_percent": 20, "width_of_hyperbolic_range_eV": 0.0, "absorption_of_a_small_sphere_in_water_um2_per_um3": {"400 to 700 nm": 11, "700 to 1350 nm": 5.0}, "mean_interband_ε2_from_800_to_2500_nm": 37}, "structure": {"cell": {"a": 4.355, "c": 6.16}, "sites": [["Ti", "1a", 0, 0, 0], ["V", "4i", 0, 0.5, 0.255], ["W", "1b", 0, 0, 0.5], ["W", "1c", 0.5, 0.5, 0], ["W", "1d", 0.5, 0.5, 0.5]], "relaxed_in": "r²SCAN", "starting_structure": "a calculated one from the Alexandria database"}, "ground_state": {"method": "r²SCAN", "program": "dft", "energy_above_hull_meV_per_atom": 29, "magnetic_order": "ferromagnetic", "kind_of_order_is_decided_in_this_method": false}, "notes_on_the_results": {"notes": ["The free electrons' plasma energy is 6.37 eV (6.4 across c and 6.3 along c). The mean ε₁ first rises through zero at 1.77 eV, but with an ε₂ of 23 that is too damped to count as a plasmon. The lowest zero that is sharp, or has little loss, is the plasmon at 11.51 eV.", "Up to 8 eV, the mean ε₂ of the transitions between bands has a local peak of 23 at 4.7 eV. It is already over 1 at 0.3 eV, the lowest energy that is looked at, so no onset is given. A clear window, in which it stays under 1 just above the plasmon, is looked for only where the plasmon lies under 5 eV.", "At 633 nm, by axis, ε is 2.2 + 23i across c and −1.1 + 24i along c. Depending on the polarisation, it reflects 54% across c and 58% along c, a contrast of 3 points by the unrounded values.", "Between 0.5 and 5 eV, a small sphere of it in water absorbs with its most prominent peak at 4.14 eV, where its cross-section for each volume is 26 μm² per μm³ and ε is −1.2 + 17i for the polarisation that absorbs most. The sphere's plasmon needs ε₁ near −3.5 and a small ε₂.", "From 1.75 eV to 2.15 eV, ε₁ is negative for one polarisation and positive for another, and that is the widest of several such stretches. But to count as hyperbolic it has to be larger in size than ε₂ in both, and no such range is 0.05 eV wide. Within that stretch it comes nearest at 2.00 eV, where ε is 2.1 + 23i across c and −1.1 + 24i along c.", "The remaining notes are on the crystal's structure and ground state.", "The magnetic order is undecided, since the lowest states are too close to rank with confidence. DFT often gives a metal weak moments that the real one lacks, so this one's may not be real."]}, "run_times": {"this_property": ["r²SCAN single point with independent-particle optics (8 atoms, 768 k-points, 384-point k-mesh for the optics, 133 bands, k·p interpolation between the k-points, spin-polarised): 2.3 min on 4 vCPUs (AMD EPYC)."]}}